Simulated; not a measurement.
{"formula": "Sc4CuGa", "space_group": "Cm", "property": "a calculation that gave no result", "of": {"calculation": "magnetocrystalline anisotropy", "settings": {"functional": "r2SCAN", "self-consistent": false}}, "method": {"name": "magnetocrystalline anisotropy, for the crystal as relaxed in r²SCAN", "program": "dft"}, "notes": ["The remaining notes are on the crystal's structure and ground state.", "r²SCAN can give a metal moments that are too large, or that the real one lacks, and can choose the wrong order."], "caution": "The crystal's structure or ground state is in some doubt; see the notes after the results.", "structure": {"cell": {"a": 11.15, "b": 3.41, "c": 7.864, "beta": 123.72}, "sites": [["Sc", "2a", 0, 0, 0], ["Sc", "2a", 0.179, 0, 0.7215], ["Sc", "2a", 0.4156, 0, 0.2768], ["Sc", "2a", 0.7336, 0, 0.4077], ["Cu", "2a", 0.706, 0, 0.0164], ["Ga", "2a", 0.4541, 0, 0.6788]], "relaxed_in": "r²SCAN", "starting_structure": "a calculated one from the Alexandria database"}, "ground_state": {"method": "r²SCAN", "program": "dft", "energy_above_hull_meV_per_atom": 65, "magnetic_order": "ferromagnetic", "kind_of_order_is_decided_in_this_method": false}, "notes_on_the_results": {"notes": ["The anisotropy is not settled, since the spins' response to spin–orbit coupling could not be solved.", "The remaining notes are on the crystal's structure and ground state.", "The magnetic order is undecided, since the lowest states are too close to rank with confidence."]}, "run_times": {"this_calculation": ["r²SCAN single point with force-theorem magnetic anisotropy, stopped by an error (6 atoms, 300 k-points, spin-polarised): 81 s on 16 vCPUs (Intel Xeon)."]}}